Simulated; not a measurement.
{"formula": "TiV2N", "space_group": "P4/nmm", "property": "magnetic ground state among collinear orders", "method": {"name": "r²SCAN", "program": "dft", "known_error": "On metals of V to Ni other than oxides and halides in our tests, it told rightly whether a magnet has a net moment or is an antiferromagnet in 82 of 96, made strong magnets' net moments 14% too large on average, and gave moments to 13 of 22 that have no magnetic order. Its competing phases and elements may have used any of our builds. Put on one zero, their energies agreed within 0.13 meV per atom in nine of ten, but about one magnetic run in fifty ended in another state."}, "notes": ["The moments are spins alone, and a site's is that within a sphere whose radius is about 0.4 of its atom's shortest bond.", "A label such as V1 counts that element's sites, in the structure's order.", "Plain r²SCAN's moments in the antiferromagnetic metals that we tested were about right where the measured ones are large, but 1 to 2 μB too high where those are about 2 μB or less. Plain r²SCAN also gives moments, small or large, to many metals that have no magnetic order."], "caution": "Some of these results are doubtful; see the notes after them.", "structure": {"origin_choice": 2, "cell": {"a": 3.015, "c": 10.33}, "sites": [["Ti", "2c", 0.25, 0.25, 0.0977], ["V", "2c", 0.25, 0.25, 0.4285], ["V", "2c", 0.25, 0.25, 0.708], ["N", "2c", 0.25, 0.25, 0.8987]], "relaxed_in": "r²SCAN", "starting_structure": "a calculated one from the Alexandria database"}, "values": {"magnetic_order": "antiferromagnetic", "kind_of_order_is_decided_in_this_method": true, "net_moment_μB_per_formula_unit": 0.0, "site_moments_μB": {"Ti": [0.04, -0.04], "V1": [0.24, -0.24], "V2": [0.92, -0.92]}, "list_of_orders": [{"order": "the ground state's order (spins opposed in all of the V2–V2 pairs at 3.02 Å and half at 6.36 Å)", "energy_meV_per_magnetic_atom": -22}, {"order": "spins opposed in none of the V2–V2 pairs at 3.02 Å and 1/3 at 6.36 Å (0.4 μB on V)", "energy_meV_per_magnetic_atom": -10.3}, {"order": "parallel spins (0.2 μB on V)", "energy_meV_per_magnetic_atom": 0}, {"order": "no moments", "energy_meV_per_magnetic_atom": 1.1}]}, "ground_state": {"method": "r²SCAN", "program": "dft", "energy_above_hull_meV_per_atom": 5}, "notes_on_the_results": {"notes": ["By their coarse meshes of k-points, the list's energies can be several meV off.", "Spins are opposed in all of the V2–V2 pairs at 3.01 Å and in none at 4.26 Å. The spins form alternating (110) layers, 2.1 Å apart.", "This is the lowest state found from nine collinear starts. The list's distances and energies, per magnetic atom, are from rougher runs with fewer k-points, on the structure relaxed from parallel spins. With the two compared states relaxed and with the full k-points, this state lies 34 meV per magnetic atom below the state without moments. The atoms that count as magnetic here are half of the V.", "In its magnetic order, a distortion strains the crystal by up to 0.3%, which is averaged out in the structure that is given."]}}